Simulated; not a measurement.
{"material": "amorphous Al₃₈Hf₃₇Si₂₅ oxide", "family": "amorphous high-κ oxides", "design": {"base": "Hf", "second": "Si", "second_percent": 25, "third": "Al", "third_percent": 38, "fourth": null, "fourth_percent": 0, "nitrogen": 0}, "nominal_atomic_percent": {"Al": 13.52, "Hf": 13.17, "O": 64.41, "Si": 8.9}, "method": "One cell of this glass, which learned potentials quenched from the melt and DFT then relaxed. One cell's values scatter about the glass's. Springs kept the hot anions from pairing. So fast a quench leaves more disorder than a real glass has, and the composition may really crystallise or unmix. VASP then calculated the cells in r²SCAN+rVV10 at one k-point, without spin. A cell counts as relaxed if no force is over 0.15 eV/Å. A learned potential proposes how the ions follow a strain or a field, and directions in which it slides are pinned. That can leave one cell's modulus a fifth too high. The moduli are Voigt's averages, an upper bound. Neighbours are counted within 1.32 times the cation's usual distance to its three nearest anions, and their means are over the cations. The mean bond length averages each kind of bond's median. The formation energy is from the elements' crystals and molecules, whose runs had their own cutoff and k-meshes, with no correction. The electrons' responses are plain r²SCAN's. The spectrum is of independent electrons on a finer mesh, with the empty bands raised by HSE06's shift. Tauc's line is fitted where α is 30,000 to 200,000 per cm, and no gap is given where it ends well below the cells' lowest transitions. The index is at 633 nm, from ε∞ in a finite field, with that spectrum's dispersion.", "check_against_measurements": {"summary": "Against measurements on dense films and bulk glasses of oxides and oxynitrides, this method's mean error, and its root-mean-square error in a change, were: density 1% low and 5% (45 cases); Young's modulus 18% low and 21% (29 cases); index 1% high and 3% (34 cases); dielectric constant κ 3% low and 37% (76 cases); Tauc gap 13% low and 23% (31 cases, and 1 with no value). Over amorphous materials of all sorts, they were 1% high and 2% for 50 bond lengths, and 1% high and 13% for 53 coordination numbers. No formation energy or thermal conductivity was compared.", "properties": {"density": {"bar": "met", "least_change_taken_as_resolved": "12%"}, "Young's modulus": {"bar": "missed, with an error in a change of 21% (23% among films), against a bar of 11% and 64% for predicting no change", "least_change_taken_as_resolved": "26%"}, "refractive index": {"bar": "missed, with an error in a change of 4.1% among films, against a bar of 3.5% and 19% for predicting no change", "least_change_taken_as_resolved": "7%"}, "dielectric constant κ": {"bar": "missed, with an error in a change of 37% (45% among films), against a bar of 15% and 90% for predicting no change", "least_change_taken_as_resolved": "57%"}, "Tauc gap": {"bar": "missed, with an error in a change of 23%, against a bar of 9% and 39% for predicting no change", "least_change_taken_as_resolved": "26%"}, "mean bond length": {"bar": "missed, with an error in a change of 2.7% among films, against a bar of 2% and 22% for predicting no change", "least_change_taken_as_resolved": "4%"}, "mean coordination number": {"bar": "missed, with an error in a change of 13% (15% among films), against a bar of 10% and 69% for predicting no change", "least_change_taken_as_resolved": "17%"}}}, "atoms_in_the_cell": {"Al": 14, "Hf": 13, "O": 65, "Si": 9}, "density_g_per_cm3": 5.211, "youngs_modulus_gpa": 123.073, "mean_coordination": 4.806, "mean_bond_length_angstrom": 1.892, "formation_energy_ev_per_atom": -3.341, "static_dielectric_constant": 8.992, "refractive_index": 1.764, "tauc_gap_ev": 6.165, "bulk_modulus_gpa": 106.953, "shear_modulus_gpa": 47.038, "electronic_dielectric_constant": 3.05, "hse06_gap_between_levels_at_gamma_ev": 5.657, "failures": [], "structure_from_the_learned_potential": {"cubic_cell_side_angstrom": 10.84, "positions_angstrom": {"Al": [[1.085, 4.836, 10.098], [7.889, 7.675, 0.544], [6.236, 8.173, 6.77], [7.967, 10.334, 7.901], [7.02, 8.853, 3.548], [4.747, 9.703, 4.799], [3.706, 9.943, 7.191], [6.048, 5.351, 2.551], [2.962, 2.832, 6.449], [9.718, 10.204, 10.544], [6.872, 3.785, 8.878], [2.849, 7.101, 5.736], [3.771, 6.953, 0.778], [0.721, 9.908, 2.636]], "Hf": [[5.22, 9.106, 9.877], [6.124, 1.756, 6.258], [3.708, 5.6, 8.774], [4.145, 10.4, 1.942], [5.621, 5.108, 6.008], [6.754, 1.228, 10.41], [4.011, 3.544, 0.992], [0.484, 5.151, 5.127], [8.709, 4.497, 0.706], [0.531, 3.648, 2.331], [8.176, 6.961, 8.628], [0.415, 10.507, 7.749], [9.153, 1.189, 2.113]], "O": [[10.048, 7.086, 8.125], [6.178, 1.783, 4.295], [9.74, 3.02, 6.916], [7.757, 8.665, 7.495], [0.844, 0.152, 3.98], [1.231, 6.812, 6.453], [6.092, 8.505, 5.081], [2.228, 6.631, 1.48], [9.052, 1.106, 4.085], [1.344, 8.737, 8.207], [3.733, 10.805, 8.874], [6.692, 10.52, 9.104], [2.155, 10.552, 6.396], [2.87, 4.497, 10.295], [7.68, 5.387, 2.032], [4.835, 2.268, 10.25], [1.481, 3.917, 6.702], [6.663, 6.498, 7.073], [7.263, 3.744, 6.07], [4.952, 8.775, 7.86], [7.067, 1.461, 1.821], [7.207, 7.99, 2.084], [8.451, 6.172, 10.488], [2.055, 10.545, 1.493], [0.884, 1.571, 7.744], [5.418, 10.698, 0.357], [2.476, 3.625, 2.081], [3.62, 8.627, 5.768], [1.542, 6.173, 8.97], [4.24, 8.622, 0.979], [6.703, 2.147, 8.257], [0.574, 10.763, 10.141], [9.081, 8.603, 10.53], [10.145, 10.261, 1.658], [3.34, 2.471, 8.117], [2.603, 1.878, 5.084], [8.642, 0.752, 0.094], [9.339, 3.174, 2.124], [5.664, 5.719, 4.204], [4.771, 5.586, 1.288], [3.333, 10.441, 3.942], [6.67, 7.809, 10.02], [4.0, 7.171, 9.851], [5.63, 9.966, 3.227], [4.44, 1.6, 2.115], [8.234, 4.784, 8.193], [10.833, 4.766, 0.624], [5.436, 4.727, 8.644], [5.655, 3.614, 2.37], [0.233, 3.754, 9.066], [7.401, 3.348, 10.501], [4.664, 3.306, 6.093], [4.906, 0.089, 6.189], [0.286, 5.722, 3.122], [8.45, 9.489, 4.26], [3.824, 5.966, 6.72], [0.406, 1.774, 1.33], [2.516, 1.654, 10.598], [9.48, 5.34, 5.828], [1.035, 8.305, 3.116], [10.135, 10.361, 6.135], [0.42, 3.447, 4.274], [7.75, 0.373, 6.32], [2.367, 6.314, 4.24], [9.473, 10.513, 8.701]], "Si": [[0.359, 3.056, 7.653], [2.16, 0.369, 4.855], [1.33, 0.768, 0.442], [3.616, 1.54, 9.37], [5.888, 2.052, 2.767], [8.916, 10.741, 5.143], [1.504, 6.813, 2.89], [0.785, 7.251, 7.985], [8.696, 4.233, 6.693]]}}, "structure_relaxed_by_dft": {"cubic_cell_side_angstrom": 10.835, "positions_angstrom": {"Al": [[1.089, 4.84, 10.105], [7.884, 7.678, 0.532], [6.238, 8.167, 6.766], [7.964, 10.332, 7.898], [7.024, 8.847, 3.546], [4.749, 9.709, 4.792], [3.699, 9.936, 7.186], [6.04, 5.346, 2.551], [2.956, 2.838, 6.45], [9.72, 10.204, 10.535], [6.872, 3.78, 8.885], [2.851, 7.093, 5.728], [3.774, 6.938, 0.761], [0.716, 9.899, 2.634]], "Hf": [[5.2, 9.106, 9.867], [6.116, 1.755, 6.267], [3.7, 5.572, 8.766], [4.143, 10.39, 1.934], [5.613, 5.102, 6.004], [6.754, 1.228, 10.402], [4.008, 3.527, 1.01], [0.477, 5.163, 5.125], [8.704, 4.5, 0.711], [0.521, 3.654, 2.343], [8.167, 6.956, 8.618], [0.423, 10.505, 7.755], [9.143, 1.185, 2.104]], "O": [[10.05, 7.076, 8.133], [6.171, 1.769, 4.301], [9.732, 3.02, 6.918], [7.757, 8.661, 7.49], [0.837, 0.143, 3.98], [1.232, 6.809, 6.448], [6.1, 8.518, 5.081], [2.233, 6.611, 1.469], [9.058, 1.115, 4.084], [1.362, 8.733, 8.209], [3.734, 10.807, 8.87], [6.683, 10.516, 9.094], [2.153, 10.55, 6.395], [2.869, 4.482, 10.3], [7.682, 5.373, 2.055], [4.844, 2.276, 10.244], [1.477, 3.924, 6.698], [6.661, 6.493, 7.057], [7.252, 3.739, 6.063], [4.948, 8.768, 7.849], [7.061, 1.45, 1.82], [7.207, 7.99, 2.075], [8.425, 6.166, 10.48], [2.052, 10.537, 1.497], [0.888, 1.573, 7.75], [5.398, 10.701, 0.347], [2.47, 3.626, 2.099], [3.616, 8.625, 5.755], [1.551, 6.164, 8.966], [4.236, 8.608, 0.979], [6.708, 2.143, 8.257], [0.584, 10.766, 10.13], [9.082, 8.603, 10.522], [10.147, 10.257, 1.642], [3.335, 2.49, 8.121], [2.593, 1.884, 5.087], [8.646, 0.757, 0.084], [9.332, 3.168, 2.114], [5.635, 5.728, 4.199], [4.774, 5.573, 1.278], [3.333, 10.446, 3.938], [6.669, 7.824, 10.003], [4.015, 7.152, 9.832], [5.629, 9.959, 3.215], [4.438, 1.596, 2.111], [8.225, 4.78, 8.189], [10.83, 4.781, 0.633], [5.442, 4.722, 8.619], [5.652, 3.611, 2.384], [0.232, 3.763, 9.069], [7.403, 3.344, 10.504], [4.659, 3.298, 6.096], [4.901, 0.092, 6.191], [0.282, 5.72, 3.12], [8.454, 9.49, 4.256], [3.816, 5.96, 6.72], [0.406, 1.774, 1.339], [2.527, 1.659, 10.611], [9.469, 5.351, 5.829], [1.041, 8.296, 3.108], [10.139, 10.357, 6.14], [0.403, 3.449, 4.287], [7.75, 0.375, 6.319], [2.368, 6.303, 4.232], [9.473, 10.508, 8.695]], "Si": [[0.358, 3.061, 7.654], [2.156, 0.372, 4.852], [1.333, 0.771, 0.449], [3.619, 1.55, 9.371], [5.886, 2.047, 2.772], [8.92, 10.744, 5.145], [1.509, 6.801, 2.88], [0.791, 7.245, 7.984], [8.687, 4.234, 6.686]]}}, "run_times": ["melt and quench on the learned potential PET-MAD-S 1.6 (with VASP's single points, to correct its pressure), 6 runs (96 to 104 atoms): 4,236 to 12,791 s each on 4 vCPUs (AMD EPYC, Intel Xeon).", "r²SCAN+rVV10 relaxation in VASP, 6 runs (96 to 104 atoms): 194 to 612 s each on 16 vCPUs (AMD EPYC, Intel Xeon).", "r²SCAN response to a field in VASP, 4 runs (101 to 104 atoms): 1,368 to 1,709 s each on 16 vCPUs (AMD EPYC).", "r²SCAN+rVV10 force constants in VASP, 4 runs (101 to 104 atoms): 686 to 754 s each on 16 vCPUs (AMD EPYC).", "r²SCAN+rVV10 elastic constants in VASP, 6 runs (96 to 104 atoms): 592 to 1,403 s each on 16 vCPUs (AMD EPYC, Intel Xeon).", "HSE06 levels in VASP, 4 runs (101 to 104 atoms): 127 to 223 s each on 16 vCPUs (AMD EPYC, Intel Xeon).", "r²SCAN optical spectrum in VASP, 4 runs (101 to 104 atoms): 359 to 727 s each on 16 vCPUs (AMD EPYC, Intel Xeon)."]}